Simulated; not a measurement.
{"formula": "SmCoSi3", "space_group": "I4mm", "property": "orbital make-up of the electronic states", "method": {"name": "r²SCAN, with Löwdin's projections of the states", "program": "our DFT code", "known_error": "In our tests on 61 crystals, our DFT code and VASP agreed within 0.05 eV on a centre and 1 point on a share nine times in ten, but another choice of orbitals often changes a share by 10 to 60% of itself, and typically moves a centre by 0.1 eV, or by 0.3 for an early metal's d and 0.7 for a metal's p."}, "notes": ["Our DFT code projects the states on free atoms' orbitals, made orthogonal by Löwdin's method, and our own script averages over energy, so counts and shares are approximate.", "A shell's centre is the mean energy of the middle 80% of its filled states, over all its element's atoms, and its marks are the means around their 10% and 90% points. Its count includes its share of the bonds, so a formally empty shell has one too.", "Energies are from the Fermi level, and states are counted down to −12 eV, or −17 for Sm 5d and Si 3p. A shell may have gaps between its marks, so its centre is a mean and needn't be a level. Weight in a distant band can pull a mark far out, and the centre too.", "Densities of states are of both spins, and are converged to about 5%, except beside narrow peaks and in dips. Those at the Fermi level are averaged over about 0.1 eV, so beside a steep edge they take in its tail.", "The rest of the states lies in shells that aren't named, such as most elements' outer s, or in no orbital, as between the atoms. Most metals' empty p shells aren't projected on, so their neighbours' counts and shares take in part of that weight.", "The d shell of Sm is wide enough to take in part of the neighbours' states, so its weight in the filled states and at the Fermi level can be too high.", "The remaining notes are on the crystal's structure and ground state.", "Sm is calculated as trivalent, with its 4f electrons held in the core, so their moment and levels are left out. Its PAW file is pslibrary's, regenerated with an added f projector that was set by agreement with VASP."], "caution": "The crystal's structure or ground state is in some doubt; see the notes after the results.", "structure": {"cell": {"a": 4.082, "c": 9.529}, "sites": [["Sm", "2a", 0, 0, 0], ["Co", "2a", 0, 0, 0.343], ["Si", "2a", 0, 0, 0.5765], ["Si", "4b", 0, 0.5, 0.243]], "relaxed_in": "r²SCAN", "starting_structure": "a calculated one from the Materials Project"}, "values": {"filled_shells": {"Sm 5d": {"electrons_per_atom": 2.4, "centre_eV": -3.57, "lower_mark_eV": -8.7, "upper_mark_eV": -1.0}, "Co 3d": {"electrons_per_atom": 8.1, "centre_eV": -2.3, "lower_mark_eV": -4.1, "upper_mark_eV": -1.1}, "Si 3p": {"electrons_per_atom": 2.7, "centre_eV": -4.13, "lower_mark_eV": -8.8, "upper_mark_eV": -1.3}}, "states_at_the_fermi_level_per_eV_per_atom": 0.32, "mean_states_per_eV_per_atom_in_ranges_from_the_fermi_level": {"−1.5 to 0 eV": 0.47, "−0.3 to 0 eV": 0.28, "0 to 0.3 eV": 0.35, "0 to 1.5 eV": 0.34}, "shares_at_the_fermi_level_percent": {"Si 3p": 40, "Co 3d": 29, "Sm 5d": 15, "the rest": 16}, "states_at_the_fermi_level_per_eV_per_atom_of_its_element": {"Sm 5d": 0.24, "Co 3d": 0.47, "Si 3p": 0.21}}, "ground_state": {"method": "r²SCAN", "program": "our DFT code", "energy_above_hull_meV_per_atom": 0, "magnetic_order_without_4f_moments": "none"}, "notes_on_the_results": {"notes": ["Within 1.5 eV of the Fermi level the density of states, per eV and atom and averaged over about 0.1 eV, is highest (1.14) at −1.40 eV. It stays above half of that from −2.73 to −1.23 eV. Within 1.5 eV of the Fermi level it is lowest (0.26) at +0.55 eV.", "The remaining notes are on the crystal's structure and ground state.", "Learned potentials relaxed some other structures of this formula and put them higher, and DFT didn't calculate them, so one may still be lower."]}, "run_times": {"this_property": ["Our DFT code, r²SCAN single point with density of states (5 atoms, 10×10×10 k-mesh, 18×18×18 k-mesh for the density of states): 45 s on 4 vCPUs (AMD EPYC)."]}}